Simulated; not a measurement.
{"formula": "Ca4Pu3TiN8", "space_group": "R-3m", "property": "magnetic ground state among collinear orders", "method": {"name": "r²SCAN", "program": "dft", "known_error": "On compounds of Ce, Yb and the actinides in our tests, it told rightly whether a magnet has a net moment or is an antiferromagnet in 29 of 41, and gave moments to 30 of 43 that have no magnetic order."}, "notes": ["The moments are spins alone, and a site's is that within a sphere whose radius is about 0.4 of its atom's shortest bond.", "A label such as N1 counts that element's sites, in the structure's order.", "The values with spin–orbit coupling rest on a further run, with no atom moved and the spins started along c. All the others leave it out. A small change in an actinide's spin doesn't show that the coupling matters little.", "The polarisation is averaged over about 0.1 eV.", "A partly filled 5f shell has several states in r²SCAN, and a calculation can end in one that is up to 0.1 eV per atom above the lowest, with another gap and another ranking of the magnetic orders. In our tests, r²SCAN's volumes for metals with moments on plutonium ran from 6% too small to 10% too large.", "The moments on plutonium are the spins alone, without the orbital moment, which opposes the spin and is usually as large or larger. The real moments on plutonium, and their order, may be quite different, and in many such metals they vanish.", "r²SCAN can give a metal moments that are too large, or that the real one lacks, and can choose the wrong order."], "caution": "Some of these results are doubtful; see the notes after them.", "values": {"magnetic_order": "ferromagnetic", "kind_of_order_is_decided_in_this_method": false, "net_moment_μB_per_formula_unit": 12.0, "magnetisation_T": 0.62, "site_moments_μB": {"Pu": 3.66, "Ti": 0.14, "N1": -0.11, "N2": -0.12}, "spin_polarisation_at_fermi_level_percent": 100, "whole_band_gap_of_the_insulating_spin_eV": 1.48, "with_spin_orbit": {"sizes_of_spin_moments_μB": {"Pu": 3.45, "Ti": 0.23}, "net_spin_moment_μB_per_formula_unit": 11.53}, "without_it_on_the_same_k_points": {"sizes_of_spin_moments_μB": {"Pu": 3.66, "Ti": 0.14}, "net_spin_moment_μB_per_formula_unit": 12.0}, "list_of_orders": [{"order": "spins opposed in none of the Pu–Pu pairs at 3.41 Å and all at 5.96 Å", "energy_meV_per_magnetic_atom": -0.3}, {"order": "parallel spins", "energy_meV_per_magnetic_atom": 0}, {"order": "spins opposed in 1/3 of the Pu–Pu pairs at 3.41 Å and 5/6 at 5.96 Å", "energy_meV_per_magnetic_atom": 27}, {"order": "spins opposed in 1/3 of the Pu–Pu pairs at 3.41 Å and 2/3 at 5.96 Å", "energy_meV_per_magnetic_atom": 28}]}, "structure": {"cell": {"a": 6.822, "c": 16.872}, "sites": [["Ca", "3a", 0, 0, 0], ["Ca", "9e", 0.5, 0, 0], ["Pu", "9d", 0.5, 0, 0.5], ["Ti", "3b", 0, 0, 0.5], ["N", "6c", 0, 0, 0.2415], ["N", "18h", 0.159, 0.841, 0.5709]], "relaxed_in": "r²SCAN", "starting_structure": "a calculated one from the Alexandria database"}, "ground_state": {"method": "r²SCAN", "program": "dft", "energy_above_hull_meV_per_atom": 49}, "notes_on_the_results": {"notes": ["By their coarse meshes of k-points, the list's energies can be several meV off.", "The magnetic order is undecided, since the lowest states are too close to rank with confidence. One of them has opposed spins and no net moment, and the values are for another.", "This is the lowest state found from nine collinear starts. The list's distances and energies, per Pu, are from rougher runs with fewer k-points, on the structure relaxed from parallel spins. With the two compared states relaxed and with the full k-points, the best other state lies 2.2 meV per Pu higher. The list leaves out further states, from +28 up.", "It is a half-metal, with its gap in the minority spin. DFT can miss strong correlation in the 5f bands of plutonium, so the real states at the Fermi level may be quite different.", "The ground state's bands, in r²SCAN, touch or overlap only slightly, and that functional can close a real gap.", "Spin–orbit coupling takes the ground state's density of states at the Fermi level from 0.08 to 0.41 per eV per atom."]}}